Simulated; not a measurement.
{"formula": "SrIrSn5", "space_group": "P4/mmm", "property": "electric field gradients and quadrupole couplings", "method": {"name": "r²SCAN", "program": "dft", "known_error": "These runs use's own PAW data, which differ from the ground state's."}, "notes": ["The gradients are for atoms at rest. Vzz is the tensor's principal value of largest size. A coupling is the size of eQVzz/h, for the isotope's tabulated quadrupole moment Q (Stone, IAEA, INDC(NDS)-0833, 2021). A site's number counts its element's sites in the structure's order.", "Spin–orbit coupling is left out, which can move the gradients at and beside Ir and Sn. In our tests it moved some heavy elements' by next to nothing, and Bi's in Bi₂Se₃ by over half.", "The remaining notes are on the crystal's structure and ground state.", "r²SCAN puts grey tin, the reference for Sn, about 0.1 eV per atom too far below white tin, the metal (against the real difference in Mehl et al., arXiv:2010.07168). So a metal's formation energy can be about 0.1 eV too high for each Sn atom, as our fit to measured intermetallics also finds, with a wide scatter. That changes its energy above the hull only where elemental Sn is a competing phase."], "caution": "Some of these results are doubtful; see the notes after them.", "values": {"sites": {"Sr": {"Vzz_1e21_V_per_m2": 2.94, "asymmetry": 0.0, "isotope": "87Sr", "quadrupole_coupling_size_MHz": 21.7, "highest_NQR_line_MHz": 3.61}, "Ir": {"Vzz_1e21_V_per_m2": 6.42, "asymmetry": 0.0, "Vzz_axis": "along c", "isotope": "191Ir", "quadrupole_coupling_size_MHz": 127, "highest_NQR_line_MHz": 63.3}, "Sn1": {"Vzz_1e21_V_per_m2": 16.7, "asymmetry": 0.0}, "Sn2": {"Vzz_1e21_V_per_m2": 18.8, "asymmetry": 0.05}}}, "structure": {"cell": {"a": 4.728, "c": 7.886}, "sites": [["Sr", "1a", 0, 0, 0], ["Ir", "1b", 0, 0, 0.5], ["Sn", "1c", 0.5, 0.5, 0], ["Sn", "4i", 0, 0.5, 0.3086]], "relaxed_in": "r²SCAN", "starting_structure": "a calculated one from the Alexandria database"}, "ground_state": {"method": "r²SCAN", "program": "dft", "energy_above_hull_meV_per_atom": 101, "magnetic_order": "none"}, "notes_on_the_results": {"notes": ["By Löwdin's projections in the DFT code, Ir's d orbitals hold 8.20 electrons, and dxy + dx²−y² − (dxz + dyz)/2 − dz² is −0.05, with z along the axis of Vzz. These counts move charge from anions to cations, so they compare only between sites with like neighbours, and to about 0.03 electron. A positive imbalance makes Vzz more positive, but uneven p orbitals, which aren't counted, often outweigh it.", "The gradient at Ir is less sure than the known error says.", "At Sr, Sn1 and Sn2, a coarser mesh of k-points may change the gradient by up to a quarter, or by 0.04 × 10²¹ V/m² where it is small."]}, "run_times": {"this_property": ["r²SCAN single point with electric field gradients (7 atoms, 2,268 k-points): 51 s on 4 vCPUs (Intel Xeon).", "r²SCAN single point with electric field gradients on a coarser k-mesh as a check (7 atoms, 1,024 k-points): 38 s on 4 vCPUs (Intel Xeon).", "r²SCAN single point (7 atoms, 512 k-points): 10 s on 4 vCPUs (AMD EPYC).", "Together these used 6.6 vCPU-minutes."]}}